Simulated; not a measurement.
{"formula": "Co2TiGa", "space_group": "Fm-3m", "property": "relaxed structure and ground state", "method": {"name": "r²SCAN+D4", "program": "dft", "in_general": "The crystal is relaxed with density functional theory in a plane-wave PAW code, using r²SCAN+D4, with spin. That is r²SCAN, a meta-GGA functional, with the D4 correction for dispersion forces. DFT starts from a learned potential's guess (PET-MAD or PET-OMat) where that lies near the starting structure, and from the starting structure too where the guess goes far. A few collinear magnetic orders are tried wherever a moment survives, and the relaxation keeps the starting symmetry unless such an order lowers it. All this is at 0 K, for perfectly ordered crystals, without zero-point energy, spin–orbit coupling or a Hubbard U. D4 adds an attraction between pairs of atoms, whose strength goes by their elements, their numbers of neighbours and their estimated charges, and a term for triples. For many elements the pairs' strength can change abruptly with the number of neighbours, which put steps of up to 40 meV per atom in the energies of their measured crystals as we scaled the cells. Such steps turned up with Be, Na, Mg, K, Ca, Cr, Mn, Fe, Co, Ni, Rb, Sr, Tc, Ru, Pd, In, Sn, Cs, Ba, Eu, Re, Os, Tl and Pb, though seldom with some of them. Smaller ones, of up to about 7 meV per atom, also turned up with some of the other elements, most often Mo and W.", "caveats": ["In our tests, without D4, r²SCAN made most magnetic metals' net moments too large, a few by over half. A weak moment can be several times too large, and even a large one may not be real.", "r²SCAN puts the magnetic metals Cr, Fe and Co too low in energy beside many of their compounds, so one that has been made can seem unstable, most of all where that element is among its competing phases. In our tests, the formation energies of CoSb, Co₂P, Zr₂Co, HfCo₂, FeGe, FeSi and Cr₃Si lay about 0.1 to 0.2 eV per atom above measured ones, but those of Pt's alloys with Cr or Fe (CrPt₃, FePt, FePt₃ and Fe₃Pt) lay about as far below."]}, "notes": ["r²SCAN puts the magnetic metals Cr, Fe and Co too low in energy beside many of their compounds, so one that has been made can seem unstable, most of all where that element is among its competing phases. In our tests, the formation energies of CoSb, Co₂P, Zr₂Co, HfCo₂, FeGe, FeSi and Cr₃Si lay about 0.1 to 0.2 eV per atom above measured ones, but those of Pt's alloys with Cr or Fe (CrPt₃, FePt, FePt₃ and Fe₃Pt) lay about as far below.", "In our tests, without D4, r²SCAN made most magnetic metals' net moments too large, a few by over half. A weak moment can be several times too large, and even a large one may not be real.", "The dispersion term of r²SCAN+D4 can change abruptly with an atom's number of neighbours. As we scaled measured crystals' cells, this put steps of up to 9 meV per atom in the energies of some with Co. We didn't check this crystal or its elements' references for such a step. One could make its cell and energy wrong."], "values": {"volume_Å3_per_atom": 12.19, "density_g_per_cm3": 8.02, "formation_energy_eV_per_atom": -0.522, "band_gap_eV": 0.0, "magnetic_order": "antiferromagnetic", "net_spin_moment_μB_per_formula_unit": 0.0, "largest_atomic_spin_moment_μB": 1.15}, "structure": {"cell": {"a": 5.8}, "sites": [["Co", "8c", 0.25, 0.25, 0.25], ["Ti", "4a", 0, 0, 0], ["Ga", "4b", 0.5, 0.5, 0.5]], "relaxed_in": "r²SCAN+D4", "starting_structure": "a measured one from the Crystallography Open Database", "before_relaxation": {"space_group": "Fm-3m", "cell": {"a": 5.848}, "sites": [["Co", "8c", 0.25, 0.25, 0.25], ["Ti", "4a", 0, 0, 0], ["Ga", "4b", 0.5, 0.5, 0.5]]}}, "measured": ["Measured at an unlisted temperature: a = 5.848 Å (Ooiwa, Journal of the Physical Society of Japan 54, 1581, 1985; COD 1525031). The relaxed volume is 2.4% smaller."], "notes_on_the_results": {"notes": ["Relaxed Co₂TiGa: space group Fm-3m, 4 atoms in the primitive cell, 12.19 Å³ per atom, 8.02 g/cm³", "Neighbours: Co has 4 Ga at 2.51 Å, 4 Ti at 2.51 Å and 6 Co at 2.90 Å. Ti has 8 Co at 2.51 Å and 6 Ga at 2.90 Å. Ga has 8 Co at 2.51 Å and 6 Ti at 2.90 Å.", "Formation energy: −0.522 eV per atom, from ferromagnetic fcc Co (space group Fm-3m; r²SCAN+D4 puts this form 26 meV per atom lower than hcp Co), ω-Ti (space group P6/mmm; r²SCAN+D4 puts this form 18 meV per atom lower than hcp Ti) and α-Ga (space group Cmce).", "Magnetism: antiferromagnetic, with no net moment. Spins are opposed in 1/3 of the Co–Co pairs at 2.90 Å and in 2/3 at 4.10 Å. The spins form alternating (100) layers, 2.9 Å apart. The moments within atomic spheres, whose radii are about 0.4 of each atom's shortest bond and so grow with it, are Co ±1.15 μB.", "This is the lowest state found from nine collinear starts. On the structure relaxed from parallel spins, rougher runs with fewer k-points give the states these energies in meV per Co, by the share of pairs that are opposed: this order (1/3 of Co–Co at 2.89 Å), −28; parallel (0.8 μB on Co and 0.3 μB on Ti), 0; half of Co–Co at 2.89 Å, +50. With each relaxed and with the full k-points, this state lies 38 meV per Co below parallel spins. The list leaves out further states, from +71 up.", "This order strains the crystal by up to 2.5%, which is averaged out in the structure above.", "Band gap (r²SCAN+D4): none, so it is a metal. Its electrons could fill whole bands, but these overlap the next by at least 1.94 eV. The density of states at the Fermi level, averaged over about 0.1 eV, is 0.26 per eV per atom."]}, "run_times": {"this_calculation": ["r²SCAN+D4 single point, 2 runs (4 atoms, spin-polarised): 3 s (6×6×6 k-mesh) and 62 s (9×9×9 k-mesh, light settings) on 4 vCPUs.", "r²SCAN+D4 relaxation (4 atoms, 9×9×9 k-mesh, spin-polarised, 5 steps): 5 s on 4 vCPUs (AMD EPYC).", "r²SCAN+D4 relaxation, 2 runs (spin-polarised): 10 s (4 atoms, 16×16×16 k-mesh, 4 steps) and 12 s (8 atoms, 392 k-points, 6 steps) on 16 vCPUs (AMD EPYC).", "r²SCAN+D4 single point, 11 runs: from 3 s (4 atoms, 9×9×9 k-mesh, spin-polarised, light settings) to 24 s (8 atoms, 432 k-points, spin-polarised, light settings) on 4 vCPUs, summing to 2.2 min.", "r²SCAN+D4 single point with band energies (8 atoms, 864 k-points, bands at 207 k-points, spin-polarised): 23 s on 16 vCPUs (Intel Xeon).", "Together these used 25 vCPU-minutes."]}}